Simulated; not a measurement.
{"reaction": "[Ni(NO₃)₂(H₂O)₄] + NO₃⁻ ⇌ [Ni(NO₃)₃(H₂O)₃]⁻ + H₂O", "what": "Binding of NO₃⁻, to give Ni(II) with 3 × nitrate, at a net charge of −1", "ligand": {"name": "nitrate", "as_a_neutral_molecule": "HNO₃", "SMILES_without_its_movable_protons,_and_with_its_donors_numbered": "[O-:1][N+]([O-:2])=[O:3]"}, "about": "An equilibrium in water at 25 °C and infinite dilution, of the sort that decides what wet etches, cleans and polishes dissolve and keep in solution. A complex here has one central atom, and is given in its lowest form found, with whatever number of bound waters that has. Ions and ligands are crossed to fill series, so many of these species would really precipitate, polymerise or react further, or form too slowly to be seen, and none of that is considered.", "series": ["Binding of NO₃⁻, to give M(II) with 3 × nitrate, at a net charge of −1", "Binding of L, with a charge of −1, to give Ni(II) with 3 × L, at a net charge of −1", "Binding of NO₃⁻, to give Ni(II) with n × nitrate, at a net charge of +2 − n"], "method": {"solvent": "There are two models of the water, both inside a continuum. The fuller one gives each solute 12 explicit outer waters, beyond any that are bound to its centre. The other has no outer waters. The continuum has no hydrogen bonds, and hydrates small or highly charged ions too weakly, so without outer waters a reaction that neutralises charge is often too favourable by many powers of ten.", "structures": "The learned potential OrbMol-v2, with a cheap continuum and corrections from DFT, searched the number of bound waters, the donors, the protons' places, the shape and the conformation. The lowest forms were then relaxed in B3LYP-D4 by PySCF, in C-PCM water with SMD's radii, with def2-SVP on H to F, def2-TZVP on heavier atoms (less the main groups' f functions), and diffuse functions on N, chalcogens and halogens. They were ranked by their free energy in ωB97M-V, the main method, less 8 kJ/mol for each bound water, which is our estimate of its gain from outer waters. The lowest was given outer waters, as were any close second and any likely form with one or two more bound waters, which may last only among outer ones. The lowest of those was then taken, by that method and the potential's vibrations, or by DFT's own where those were in doubt. It's used in every method. The model with no outer waters uses the form from which that cluster was begun, which needn't be its own lowest. Except under its clusters, a species is described below as it is with no outer waters.", "outer_waters": "The learned potential searched about 250 arrangements of the outer waters on that form, and B3LYP-D4 relaxed the whole of the likeliest cluster in which the solute keeps its protons and ligands. Its vibrations are from one-sided differences of DFT's forces, less the potential's estimate of their anharmonic error. A solute X has the chemical potential of X(H₂O)₁₂, less that of (H₂O)₁₂ at a twelfth of the liquid's concentration. One minimum so stands for the liquid's many arrangements. Bound waters may come off as it relaxes, which leaves more than 12 outer ones, and those further ones are subtracted at water's own chemical potential. The solute's conformation isn't searched again among the waters, so it may keep an inner hydrogen bond that they would really open. A free ligand, or an ion with only water's ligands, usually has the mean of two or three independent searches. Any CCSD(T) value with outer waters is ωB97M-V's, plus what CCSD(T) changes in the reaction without them, in which each proton is for this counted as H₃O⁺ less H₂O. There is none if a species has another form among the waters.", "free_energies": "All methods share the terms for nuclear motion: a rigid rotor with B3LYP-D4's unscaled harmonic vibrations, from differences of its forces, with Grimme's free-rotor entropy for modes under about 100 cm⁻¹. Small imaginary wavenumbers, which waters' nearly free turns often give, count as real. The terms include the spin's multiplicity and the symmetry number, which for a complex and its clusters is that of its donors on the nearest ideal polyhedron, halved if it's chiral and its ligand isn't. A linear complex has the whole molecule's, if that is larger. Other forms, conformers and orbital degeneracy aren't counted. Solutes are at 1 mol/L, and water is the pure liquid.", "stand_ins": "So it searched again, with a closed-shell element standing in for the centre, for the forms and outer waters of [Ni(NO₃)₃(H₂O)₃]⁻. DFT relaxed both results with the real element, and the second was taken if it was clearly lower or a new form.", "energies": "Final energies are single points by PySCF, in the def2-TZVPD basis with density fitting, in SMD's continuum of water at 25 °C, with SMD18's radii for Br and I and at least 2 Å for each metal. Elements past Kr have def2's scalar-relativistic core potentials, and there is no other relativity, no spin–orbit coupling and no counterpoise correction. The second continuum is C-PCM, with 1.2 times the van der Waals radii (1.32 Å for H, and at least 2.4 Å for metals) and no surface tensions. The values in a vacuum are on the same structures. There most ions with two or more negative charges don't bind their last electrons, which only the basis holds in. Open shells are unrestricted. Several fillings of the centre's open shell were tried where its levels lie close. ", "water": "With outer waters, a water molecule's chemical potential is the step from (H₂O)₁₂ to (H₂O)₁₃, by the means of about 16 searches of each. Without them, it's that of one molecule in the continuum, at 55.34 mol/L.", "properties": "Charges, spins and Wiberg's bond orders are of ωB97M-V's orbitals in SMD, in intrinsic atomic orbitals that are built on the free atoms' Hartree–Fock orbitals. The frontier levels are that calculation's too, where the lowest empty one is often a diffuse state, and the dipole is about the centre of mass.", "tests": "Of 464 species that were searched again with twice the starts, 13 came out over 14 kJ/mol lower with outer waters, which is 2.5 powers of ten in a constant, and 13 as much higher. The largest fall was 25 kJ/mol. Of 925 searches of outer waters on ions that had several, 1 ended over 25 kJ/mol above their middle one, or the lower of two. Such a stray is left out, but wouldn't be noticed in a complex with a ligand, which nearly always has only one. In 189 reactions with no outer waters, ωB97M-V/def2-QZVPPD was 2.9 kJ/mol from the main method on average (4.2% of their free energies' mean size). In 189 reactions with no outer waters, ωB97M-V by Psi4 was 0.9 kJ/mol from the main method on average (1.3% of their free energies' mean size).", "runs": "The runs below include those on rival forms, whose warnings needn't apply to the forms that are used."}, "results": [{"model": "with 12 outer waters", "equation": "[Ni(NO₃)₂(H₂O)₄] + NO₃⁻ ⇌ [Ni(NO₃)₃(H₂O)₃]⁻ + H₂O", "known_error": "Against 553 binding constants that were measured, or follow from measured constants, ωB97M-V's values with 12 outer waters were 2.5 powers of ten off on average (50% of their mean size), with a mean error of +1.8. The other methods' average misses were: PBE0-D3(BJ) 3.3, r²SCAN-D4 2.9, CCSD(T) 2.5 (on 131). Between like-charged cases that differ only in the ion or the ligand, the 2741 changes were off by 67% of their measured mean size, and 92% of the 1754 of a power of ten or more had the right sign. Within one oxidation state, the 2708 changes were off by 67% of their measured mean size, and 92% of the 1736 of a power of ten or more had the right sign. The check of ωB97M-V, whose marks were 2 powers of ten, 50% and 85%, was missed. For the 270 with a ligand that we class, like this one, as binding by one donor, the mean error was +0.3, with a standard deviation of 1.9. For the 16 with this case's charges, the mean error was −0.1, with a standard deviation of 2.0. For the 43 with this ion, the mean error was +3.4, with a standard deviation of 2.5. For the 27 with this ligand, the mean error was +0.6, with a standard deviation of 1.5.", "scatter": "Independent searches of one solute's outer waters scatter by about 6 kJ/mol, which here is a standard deviation of about 1.5 in the value.", "log₁₀ K of binding": {"ωB97M-V": -1.7, "PBE0-D3(BJ)": -1.5, "r²SCAN-D4": -1.0}, "agreement": "The 3 methods agree in sign, and span 0.7, or 41% of ωB97M-V's value. They share the structures and the model of the water, whose errors aren't in that spread."}, {"model": "with no outer waters", "equation": "[Ni(NO₃)₂(H₂O)₄] + NO₃⁻ ⇌ [Ni(NO₃)₃(H₂O)₃]⁻ + H₂O", "known_error": "Against 553 binding constants that were measured, or follow from measured constants, ωB97M-V's values with no outer waters were 9.3 powers of ten off on average (185% of their mean size), with a mean error of +9.3. The other methods' average misses were: PBE0-D3(BJ) 10.0, r²SCAN-D4 10.1, LC-ωPBE-D3(BJ) 10.4, CCSD(T) 9.1 (on 188). Between like-charged cases that differ only in the ion or the ligand, the 2741 changes were off by 121% of their measured mean size, and 93% of the 1754 of a power of ten or more had the right sign. Within one oxidation state, the 2708 changes were off by 120% of their measured mean size, and 93% of the 1736 of a power of ten or more had the right sign. The check of ωB97M-V, whose marks were 2 powers of ten, 50% and 85%, was missed. For the 270 with a ligand that we class, like this one, as binding by one donor, the mean error was +6.9, with a standard deviation of 5.1. For the 16 with this case's charges, the mean error was +8.7, with a standard deviation of 4.2. For the 43 with this ion, the mean error was +9.3, with a standard deviation of 5.4. For the 27 with this ligand, the mean error was +2.0, with a standard deviation of 1.7.", "log₁₀ K of binding": {"ωB97M-V": -0.3, "PBE0-D3(BJ)": -0.4, "r²SCAN-D4": 0.6, "LC-ωPBE-D3(BJ)": -0.7}, "agreement": "The 4 methods differ in sign, and span 1.3. They share the structures and the model of the water, whose errors aren't in that spread.", "in_another_continuum": {"ωB97M-V in C-PCM": 1.0}}], "free_energy's_parts_kJ_per_mol": {"ωB97M-V energy in a vacuum": -180.9, "ωB97M-V SMD solvation": 164.2, "B3LYP-D4 nuclear motion, with spin and symmetry": 18.7, "total with no outer waters": 2.0, "ωB97M-V change to the model with outer waters": 8.0, "total with 12 outer waters": 10.0}, "species": [{"species": "[Ni(NO₃)₂(H₂O)₄]", "spin": "triplet", "spins_tried": ["triplet"], "ωB97M-V_⟨S²⟩": 2.003, "coordination_number": 6, "shape": "octahedral", "opposite_each_other": ["H₂O and H₂O", "H₂O and O of NO₃", "H₂O and O of NO₃"], "bonds_to_the_centre": [{"donor": "O of NO₃", "B3LYP-D4_lengths_Å": [2.094, 2.094], "ωB97M-V_bond_orders": [0.17, 0.17]}, {"donor": "H₂O", "B3LYP-D4_lengths_Å": [2.074, 2.084, 2.086, 2.087], "ωB97M-V_bond_orders": [0.17, 0.17, 0.16, 0.17]}], "ωB97M-V_charges_e": {"Ni": 1.4, "NO₃, on average": -0.84, "H₂O, on average": 0.07}, "ωB97M-V_spin_on_the_centre": 1.78, "most_positive_proton": {"on": "O", "ωB97M-V_charge_e": 0.435, "B3LYP-D4_bond_length_Å": 0.971}, "ωB97M-V_levels_eV": {"highest filled": -10.284, "lowest empty": 0.576}, "ωB97M-V_dipole_D": 17.97, "ωB97M-V_SMD_solvation_energy_kJ_per_mol": -187.0, "B3LYP-D4_zero_point_energy_kJ_per_mol": 346.5, "symmetry_number": 2, "searched": {"relaxations by the learned potential": 792, "constitutions ranked by DFT": 48, "forms that DFT began to relax": 10}, "other_forms": [{"form": "[Ni(NO₃)₂(H₂O)₃]", "spin": "triplet", "shape": "octahedral", "donors": {"O of NO₃": 3, "H₂O": 3}, "free_energy_above_it_with_no_outer_waters_kJ_per_mol": {"ωB97M-V": 3.8, "PBE0-D3(BJ)": 2.7, "r²SCAN-D4": 3.6, "LC-ωPBE-D3(BJ)": 0.0}}, {"form": "[Ni(NO₃)₂(H₂O)₂]", "spin": "triplet", "shape": "octahedral", "donors": {"O of NO₃": 4, "H₂O": 2}, "free_energy_above_it_with_no_outer_waters_kJ_per_mol": {"ωB97M-V": 12.7, "PBE0-D3(BJ)": 11.6, "r²SCAN-D4": 10.6, "LC-ωPBE-D3(BJ)": 6.6}}], "its_clusters_with_outer_waters": [{"hydrogen_bonds_given_to_the_outer_waters": 6, "hydrogen_bonds_taken_from_them": 6, "ωB97M-V_charge_on_them_e": 0.23, "B3LYP-D4_bonds_to_the_centre_Å": {"O of NO₃": [2.105, 2.176], "H₂O": [2.045, 2.063, 2.078, 2.08]}, "ωB97M-V_chemical_potential_less_that_with_no_outer_waters_kJ_per_mol": -20.2}]}, {"species": "NO₃⁻", "spin": "singlet", "ωB97M-V_most_negative_donor's_charge_e": -0.6, "ωB97M-V_levels_eV": {"highest filled": -9.76, "lowest empty": 1.329}, "ωB97M-V_dipole_D": 0.0, "ωB97M-V_SMD_solvation_energy_kJ_per_mol": -255.6, "B3LYP-D4_zero_point_energy_kJ_per_mol": 36.6, "symmetry_number": 6, "searched": {"relaxations by the learned potential": 132, "constitutions ranked by DFT": 1, "forms that DFT began to relax": 1}, "its_clusters_with_outer_waters": [{"hydrogen_bonds_given_to_the_outer_waters": 0, "hydrogen_bonds_taken_from_them": 5, "ωB97M-V_charge_on_them_e": -0.22, "ωB97M-V_chemical_potential_less_that_with_no_outer_waters_kJ_per_mol": 8.0}, {"hydrogen_bonds_given_to_the_outer_waters": 0, "hydrogen_bonds_taken_from_them": 5, "ωB97M-V_charge_on_them_e": -0.22, "ωB97M-V_chemical_potential_less_that_with_no_outer_waters_kJ_per_mol": 6.3}, {"hydrogen_bonds_given_to_the_outer_waters": 0, "hydrogen_bonds_taken_from_them": 6, "ωB97M-V_charge_on_them_e": -0.24, "ωB97M-V_chemical_potential_less_that_with_no_outer_waters_kJ_per_mol": 8.5}]}, {"species": "[Ni(NO₃)₃(H₂O)₃]⁻", "spin": "triplet", "spins_tried": ["triplet"], "ωB97M-V_⟨S²⟩": 2.003, "coordination_number": 6, "shape": "octahedral", "opposite_each_other": ["H₂O and H₂O", "H₂O and O of NO₃", "O of NO₃ and O of NO₃"], "bonds_to_the_centre": [{"donor": "O of NO₃", "B3LYP-D4_lengths_Å": [2.092, 2.094, 2.099], "ωB97M-V_bond_orders": [0.17, 0.17, 0.16]}, {"donor": "H₂O", "B3LYP-D4_lengths_Å": [2.076, 2.076, 2.078], "ωB97M-V_bond_orders": [0.17, 0.17, 0.17]}], "ωB97M-V_charges_e": {"Ni": 1.39, "NO₃, on average": -0.84, "H₂O, on average": 0.04}, "ωB97M-V_spin_on_the_centre": 1.77, "most_positive_proton": {"on": "O", "ωB97M-V_charge_e": 0.429, "B3LYP-D4_bond_length_Å": 0.971}, "ωB97M-V_levels_eV": {"highest filled": -10.161, "lowest empty": 0.689}, "ωB97M-V_dipole_D": 10.42, "ωB97M-V_SMD_solvation_energy_kJ_per_mol": -247.6, "B3LYP-D4_zero_point_energy_kJ_per_mol": 325.1, "symmetry_number": 2, "searched": {"relaxations by the learned potential": 616, "constitutions ranked by DFT": 45, "forms that DFT began to relax": 18}, "other_forms": [{"form": "[Ni(NO₃)₃(H₂O)₂]⁻", "spin": "triplet", "shape": "octahedral", "donors": {"O of NO₃": 4, "H₂O": 2}, "free_energy_above_it_with_no_outer_waters_kJ_per_mol": {"ωB97M-V": 3.2, "PBE0-D3(BJ)": 2.4, "r²SCAN-D4": 3.9, "LC-ωPBE-D3(BJ)": -0.4}}, {"form": "[Ni(NO₃)₃(H₂O)]⁻", "spin": "triplet", "shape": "octahedral", "donors": {"O of NO₃": 5, "H₂O": 1}, "free_energy_above_it_with_no_outer_waters_kJ_per_mol": {"ωB97M-V": 8.0, "PBE0-D3(BJ)": 7.6, "r²SCAN-D4": 7.0, "LC-ωPBE-D3(BJ)": 2.5}}], "B3LYP-D4_harmonic_wavenumbers_cm⁻¹": "26 34 37 38 46 49 87 107 119 140 147 149 154 170 185 204 212 224 227 230 261 313 331 348 355 360 374 581 606 621 723 727 728 758 760 761 778 819 825 827 827 834 1104 1106 1109 1328 1330 1347 1452 1454 1458 1575 1583 1587 3464 3473 3504 3790 3791 3795", "B3LYP-D4_atoms_Å": "Ni 0.000 0.000 0.000; O 1.459 -1.486 -0.262; N 1.287 -2.739 -0.402; O 2.261 -3.487 -0.278; O 0.154 -3.190 -0.665; O -0.769 -1.008 1.664; N -0.161 -1.333 2.734; O -0.707 -2.124 3.508; O 0.963 -0.852 2.987; O 0.703 0.834 -1.787; N 0.856 2.070 -2.051; O 1.523 2.385 -3.040; O 0.332 2.934 -1.320; O -1.436 -1.042 -1.077; O 1.483 0.983 1.069; O -1.349 1.550 0.310; H 1.481 0.477 1.915; H -1.049 -1.949 -1.098; H -1.484 -0.752 -2.002; H 1.239 1.893 1.300; H -0.912 2.296 -0.160; H -1.413 1.817 1.241", "its_clusters_with_outer_waters": [{"hydrogen_bonds_given_to_the_outer_waters": 3, "hydrogen_bonds_taken_from_them": 7, "ωB97M-V_charge_on_them_e": -0.05, "B3LYP-D4_bonds_to_the_centre_Å": {"O of NO₃": [2.08, 2.1, 2.152], "H₂O": [2.052, 2.067, 2.079]}, "ωB97M-V_chemical_potential_less_that_with_no_outer_waters_kJ_per_mol": -13.6}], "the_first_cluster's_B3LYP-D4_atoms_Å": "Ni 0.000 0.000 0.000; O 0.766 -1.875 -0.726; N 0.076 -2.939 -0.860; O 0.628 -4.030 -0.731; O -1.140 -2.852 -1.134; O -1.143 -1.137 1.345; N -0.943 -1.340 2.579; O -1.806 -1.958 3.224; O 0.093 -0.934 3.133; O 1.140 1.008 -1.418; N 0.923 2.149 -1.920; O 1.772 2.602 -2.718; O -0.094 2.791 -1.634; O -1.560 -0.177 -1.363; O 1.700 0.095 1.172; O -0.719 1.716 0.865; H 1.394 -0.228 2.044; H -1.698 -1.150 -1.367; H -1.241 0.025 -2.290; H 1.960 1.055 1.287; H -0.918 2.348 0.154; H -1.532 1.610 1.437; O 1.985 0.225 -4.293; H 2.313 0.279 -5.204; H 2.167 1.100 -3.894; O -4.780 0.060 1.322; H -4.557 0.359 0.409; H -4.568 -0.902 1.355; O -0.791 0.196 -3.897; H 0.179 0.184 -4.075; H -1.102 1.035 -4.268; O -3.244 -4.427 -0.119; H -3.849 -4.584 -0.860; H -2.462 -3.997 -0.521; O -2.748 1.361 2.543; H -3.114 2.187 2.892; H -3.520 0.881 2.138; O 4.110 -0.358 -0.329; H 3.801 -0.823 -1.143; H 3.319 -0.343 0.248; O -4.122 -2.598 1.749; H -3.853 -3.239 1.048; H -3.302 -2.416 2.255; O -3.991 1.087 -1.129; H -3.812 2.024 -0.960; H -3.100 0.672 -1.210; O 2.995 -1.676 -2.505; H 2.686 -1.022 -3.171; H 2.210 -1.841 -1.949; O 2.495 2.649 1.251; H 1.738 3.196 0.991; H 3.089 2.636 0.458; O 4.144 2.324 -0.928; H 3.538 2.429 -1.684; H 4.184 1.345 -0.777; O -6.156 -3.516 3.363; H -5.429 -3.184 2.782; H -6.856 -2.851 3.281"}], "run_times": ["a search by a learned potential (OrbMol-v2, with a cheap continuum), with single points by B3LYP-D4 in C-PCM water in PySCF (24 atoms): 383 s on 16 vCPUs (AMD EPYC).", "relaxation of the likeliest forms by B3LYP-D4 in C-PCM water, in PySCF, 4 runs (21 to 22 atoms): 340 to 1,873 s each on 16 vCPUs (AMD EPYC, Intel Xeon).", "a search by a learned potential (OrbMol-v2, with a cheap continuum), with single points and forces by B3LYP-D4 in C-PCM water in PySCF, 3 runs (21 to 22 atoms): 705 to 875 s each on 16 vCPUs (AMD EPYC, Intel Xeon).", "a search by a learned potential (OrbMol-v2, with a cheap continuum), with single points by B3LYP-D4 in C-PCM water in PySCF, 2 runs (3 to 4 atoms): 18 to 36 s each on 8 vCPUs (AMD EPYC).", "relaxation of the likeliest forms by B3LYP-D4 in C-PCM water, in PySCF, 2 runs (3 to 4 atoms): 17 to 21 s each on 4 vCPUs (AMD EPYC).", "vibrations by B3LYP-D4 in C-PCM water, in PySCF, 2 runs (3 to 4 atoms): 5 to 14 s each on 4 vCPUs (AMD EPYC, Intel Xeon).", "def2-TZVPD single points in PySCF, in four functionals in SMD water, and in ωB97M-V also in C-PCM and a vacuum, 7 runs (3 to 21 atoms): 11 to 2,137 s each on 4 vCPUs (AMD EPYC).", "vibrations by B3LYP-D4 in C-PCM water, in PySCF, 6 runs (15 to 22 atoms): 426 to 1,839 s each on 16 vCPUs (AMD EPYC, Intel Xeon).", "a search of outer waters by a learned potential (OrbMol-v2, with a cheap continuum), 5 runs (40 to 58 atoms): 620 to 1,436 s each on 32 vCPUs (AMD EPYC).", "relaxation with outer waters by B3LYP-D4 in C-PCM water, in PySCF, 3 runs (57 to 58 atoms): 2,001 to 2,543 s each on 32 vCPUs (AMD EPYC).", "vibrations with outer waters by B3LYP-D4 in C-PCM water, in PySCF, 13 runs (40 to 58 atoms): 1,091 to 3,951 s each on 32 vCPUs (AMD EPYC, Intel Xeon).", "def2-TZVPD single points in PySCF, in three functionals in SMD water, 2 runs (57 to 58 atoms): 1,220 to 1,812 s each on 32 vCPUs (AMD EPYC).", "relaxation with outer waters by B3LYP-D4 in C-PCM water, in PySCF, 3 runs (40 atoms): 320 to 703 s each on 16 vCPUs (AMD EPYC, Intel Xeon).", "def2-TZVPD single points in PySCF, in three functionals in SMD water, 3 runs (40 atoms): 1,095 to 1,129 s each on 8 vCPUs (Intel Xeon).", "a search by a learned potential (OrbMol-v2, with a cheap continuum and a closed-shell stand-in for the centre), with single points and forces by B3LYP-D4 in C-PCM water in PySCF (25 atoms): 1,999 s on 16 vCPUs (Intel Xeon).", "def2-TZVPD single points in PySCF, in four functionals in SMD water, and in ωB97M-V also in C-PCM and a vacuum, 5 runs (19 to 22 atoms): 999 to 1,486 s each on 8 vCPUs (AMD EPYC).", "a search of outer waters by a learned potential (OrbMol-v2, with a cheap continuum), with a closed-shell stand-in for the centre (58 atoms): 1,818 s on 32 vCPUs (AMD EPYC)."]}